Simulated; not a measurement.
{"formula": "Li2BaV2O7", "space_group": "R32", "property": "relaxed structure and formation energy", "method": {"name": "r²SCAN", "program": "dft", "known_error": "On oxides and halides in our tests, it missed measured formation enthalpies by 0.07 eV per atom and volumes by 1% on average. Its competing phases and elements may have used any of our builds. Put on one zero, their energies agreed within 0.13 meV per atom in nine of ten, but about one magnetic run in fifty ended in another state."}, "notes": ["A learned potential took the relaxation's first steps, and DFT finished it. No distortion of lower symmetry was looked for, except any that an order of spins or orbitals brings, so the crystal may be unstable against one.", "The hull is built from a list of measured and predicted phases of these elements, in the same method. Most of those were relaxed by a learned potential and then loosely by DFT, which in a few left the potential's cell as it was.", "In our tests the cohesive energies of 22 transition metals missed by 0.4 eV per atom on average, and a compound carries its elements' errors in proportion.", "A label such as O1 counts that element's sites, in the structure's order.", "The formation energy is relative to bcc Li, bcc Ba, bcc V and O₂ molecules.", "Our list of phases has no other structure of this formula, so none was compared.", "In a chromate or an alkali metal's vanadate, the gap in r²SCAN can be too wide, as four were by 15 to 23% in our tests."], "structure": {"cell": {"a": 5.535, "c": 23.909}, "sites": [["Li", "6c", 0, 0, 0.2526], ["Ba", "3a", 0, 0, 0], ["V", "6c", 0, 0, 0.4256], ["O", "3b", 0, 0, 0.5], ["O", "18f", 0.0276, 0.4046, 0.0682]], "relaxed_in": "r²SCAN", "before_relaxation": {"source": "a calculated one from the Alexandria database", "space_group": "R32", "cell": {"a": 5.622, "c": 24.343}, "sites": [["Li", "6c", 0, 0, 0.2534], ["Ba", "3a", 0, 0, 0], ["V", "6c", 0, 0, 0.4257], ["O", "3b", 0, 0, 0.5], ["O", "18f", 0.028, 0.4009, 0.0682]]}}, "values": {"formation_energy_eV_per_atom": -2.723, "energy_above_hull_meV_per_atom": 54, "cohesive_energy_eV_per_atom": 5.59, "band_gap_eV": 3.91, "gap_is_direct": true, "least_direct_gap_eV": 3.91, "density_g_per_cm3": 2.87, "volume_Å3_per_atom": 17.62, "magnetic_order": "none", "dimensions_of_bonding": 3, "is_polar": false, "nearest_neighbours_Å": {"V–O": 1.69, "Li–O": 1.86, "Ba–O": 2.71}, "neighbours": {"Li": "3 O at 1.86 Å [LiO₃, with angles of 117°]", "Ba": "6 O at 2.71 Å [BaO₆ trigonal prism]", "V": "4 O (3 at 1.69 and 1 at 1.78 Å) [VO₄ tetrahedron]", "O1": "2 V at 1.78 Å (180° apart)", "O2": "1 V at 1.69 Å, 1 Li at 1.86 Å and 1 Ba at 2.71 Å"}, "shortest_distances_of_other_pairs_Å": {"Li–V": 3.21, "V–V": 3.56, "Li–Ba": 3.73, "Ba–V": 3.88}, "lowest_mixture_of_other_formulas": [{"formula": "Li3VO4", "space_group": "Pmn2_1", "share_of_atoms": 0.444, "formation_energy_eV_per_atom": -2.554, "structure_is_from": "the Materials Project"}, {"formula": "Ba2V2O7", "space_group": "P-1", "share_of_atoms": 0.306, "formation_energy_eV_per_atom": -3.049, "structure_is_from": "the Materials Project"}, {"formula": "BaV2O6", "space_group": "C222", "share_of_atoms": 0.25, "formation_energy_eV_per_atom": -2.843, "structure_is_from": "the Materials Project"}], "energy_above_that_mixture_meV_per_atom": 54}, "notes_on_the_results": {"notes": ["Through its 3 O, Li shares corners with 3 Ba and 3 V. Through its 6 O, Ba shares corners with 6 Li and 6 V. Through its 4 O, V shares corners with 3 Li, 3 Ba and 1 V (V–O–V 180°).", "No moments survive from a start with parallel spins.", "The band gap is direct, at a point near k = (0.04, 0, 0.17). The valence bands are as high at a point near k = (0.14, 0, 0.25), to within 0.01 eV. Here k is in the reciprocal axes of the conventional cell."]}, "run_times": {"relaxation_and_ground_state": ["The learned potential PET-OMat, first guess at the structure, which DFT may not use (12 atoms): 7 s on 4 vCPUs (AMD EPYC).", "r²SCAN single point, 2 runs (12 atoms): 14 s (49 k-points, spin-polarised) and 17 s (196 k-points) on 4 vCPUs (Intel Xeon).", "r²SCAN relaxation (12 atoms, 49 k-points, 6 steps): 17 s on 4 vCPUs (Intel Xeon).", "r²SCAN single point with band energies, 2 runs (12 atoms, 49 k-points): 17 s (bands at 36 k-points) and 22 s (bands at 23 k-points) on 4 vCPUs (Intel Xeon).", "Together these used 6.3 vCPU-minutes."]}}